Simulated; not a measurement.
{"formula": "Sr3Pd6Ga2", "space_group": "Im-3m", "property": "electric field gradients and quadrupole couplings", "method": {"name": "r²SCAN", "program": "our DFT code", "known_error": "In our tests on 74 crystals, 83 quadrupole couplings of various elements lay typically 10% from the measured ones, and within 25% four times in five, though small ones can be far off."}, "notes": ["The gradients are for atoms at rest. Vzz is the tensor's principal value of largest size. A coupling is the size of eQVzz/h, for the isotope's tabulated quadrupole moment Q (Stone, IAEA, INDC(NDS)-0833, 2021).", "The gradient at Pd is what is left of large parts that cancel. In our repeats of gradients over 0.3 × 10²¹ V/m² that passed our other checks, our DFT code's and VASP's sizes differed by over a quarter at 3 of 36 sites of Pd and 12 of 55 of Pt."], "caution": "Some of these results are doubtful; see the notes after them.", "structure": {"cell": {"a": 9.726}, "sites": [["Sr", "12e", 0.3011, 0, 0], ["Pd", "24h", 0, 0.32, 0.32], ["Ga", "8c", 0.25, 0.25, 0.25]], "relaxed_in": "r²SCAN", "starting_structure": "a calculated one from the Alexandria database"}, "values": {"sites": {"Sr": {"Vzz_1e21_V_per_m2": 7.81, "asymmetry": 0.0, "isotope": "87Sr", "quadrupole_coupling_size_MHz": 57.6, "highest_NQR_line_MHz": 9.6}, "Pd": {"Vzz_1e21_V_per_m2": 10.4, "asymmetry": 0.34, "isotope": "105Pd", "quadrupole_coupling_size_MHz": 166, "highest_NQR_line_MHz": 48.9}, "Ga": {"Vzz_1e21_V_per_m2": 10.4, "asymmetry": 0.0, "Vzz_axis": "along ⟨111⟩", "isotope": "69Ga", "quadrupole_coupling_size_MHz": 43.0, "highest_NQR_line_MHz": 21.5}}}, "ground_state": {"method": "r²SCAN", "program": "our DFT code", "energy_above_hull_meV_per_atom": 36, "magnetic_order": "none"}, "notes_on_the_results": {"notes": ["Among the atoms of Ga, Vzz lies along 4 different directions.", "By Löwdin's projections, Ga's p orbital along the axis of Vzz holds 0.64 electrons, and the two across it 0.78 each on average. These counts move charge from anions to cations, so they compare only between sites with like neighbours, and to about 0.03 electron. In our tests an imbalance of under 0.2 electron followed the gradient poorly.", "At Sr and Pd, a coarser mesh of k-points may change the gradient by up to a quarter, or by 0.04 × 10²¹ V/m² where it is small."]}, "run_times": {"this_property": ["Our DFT code, r²SCAN single point with electric field gradients (22 atoms, 8×8×8 k-mesh): 23 s on 16 vCPUs (Intel Xeon).", "Our DFT code, r²SCAN single point with electric field gradients (22 atoms, 6×6×6 k-mesh): 57 s on 4 vCPUs (Intel Xeon).", "Our DFT code, r²SCAN single point (22 atoms, 6×6×6 k-mesh): 79 s on 4 vCPUs (Intel Xeon).", "Together these used 15 vCPU-minutes."]}}